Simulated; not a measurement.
{"material": "RhGe on AlGaAs₂(110)", "family": "semiconductors under one contact", "design": {"semiconductor": "AlGaAs2", "face": "(110)", "contact": "RhGe"}, "name": "RhGe on AlGaAs₂(110)", "semiconductor": "AlGaAs2", "semiconductor_face": "(110)", "contact": "RhGe", "contact_structure": "MnP type", "contact_space_group": "Pnma", "spin": "none, so any magnetic order is left out", "terminating_element": null, "segregated_element": null, "method": "Periodic cells of alternating semiconductor and contact, each with two interfaces and its own orientation of the contact, which takes the strain. The learned potential PET-MAD chose each cell's endings and arrangement. Our DFT code then relaxed all but the semiconductor's middle in r²SCAN (PAW, 480 eV). A barrier joins r²SCAN's Fermi level to the bulk's HSE06 band edges through the electrostatic potential in that middle, with spin–orbit coupling in the valence edge. It and the interface energy are means of the cell's two interfaces. The interface energy is against the bulk semiconductor and the strained contact, whose strain energy is the learned potential's, at the chemical potentials given, which are in the middle of any range that is left free, and against the pure element for any added atoms. That with no reservoir has each cell at the potentials that favour it least, of those that the two crystals allow with the difference between the two mixed elements held as given. A relaxation has settled once its forces are under 0.12 eV/Å and the next step promises under 0.03 eV, or once they are under 0.35 eV/Å and two steps have gained under 0.03 eV.", "check_against_measurements": {"summary": "The calculated electron barriers were compared with 84 published values, for cleanly laid metals and a few silicides on 16 semiconductors, and their difference between two semiconductors under one contact was 0.42 eV off (root mean square), or 0.38 eV without two partly finished cases. Diamond, SiC, GaN and ZnO were then set aside, as their barriers had been 0.6 to 1.2 eV off in separate checks of changing the contact, and on the other eleven it was 0.30 eV off, against 0.58 eV for predicting none, with barriers that were 0.16 eV too low on average, and nearly 0.4 eV on ZnS, ZnTe and CdTe. The difference between two contacts on one III–V crystal was worse than predicting none, and so was that between two nitrides or other such compounds on Si or Ge. On Ge, counting a later comparison, six of the seven contacts that were calculated under 0.35 eV measure 0.49 to 0.60. The ordered alloys, InAs, GaSb, AlSb, AlP, BP, BAs, BeTe, CdSe, the polar faces of CdS, compound contacts on any of these but Si and Ge, hole barriers, interface energies and the effect of changing the face are unchecked.", "properties": {"electron barrier": {"bar": "missed, with an error in a change of 0.42 eV, against a bar of 0.40 and 1.50 for predicting no change, once two partly finished cases are counted", "least_change_taken_as_resolved": "0.45 eV"}}, "failed": {"a barrier's change between two contacts on one III–V crystal": "an error in a change of 0.22 eV, against a bar of 0.40 and 0.17 for predicting no change", "a barrier's change between two nitrides or other such compounds on Si or Ge": "an error in a change of 0.36 eV, against a bar of 0.40 and 0.26 for predicting no change"}}, "notes": ["arsenic's chemical potential is against its layers as r²SCAN relaxed them, which lie much further apart than in grey arsenic", "every interface is clean and at 0 K; the search lets the outer 3 to 4 Å of each crystal mix, which for a reactive metal can take up most or all of the contact, as that may be only 11 Å thick", "the search is short and can miss the lowest arrangement, and the barriers have no image lowering or band bending", "the k-mesh is shifted to leave out the zone's centre, so states at a band's very edge aren't sampled; a negative barrier means that the Fermi level lies in the band, and its size is rough", "VASP supplied the band edges' small steps from the k-mesh to the true extrema, and the spin–orbit shift", "the two mixed elements' chemical potentials differ as the energies of formation of AlAs and GaAs do, or as nearly as the contact allows", "AlGaAs₂ is an ordered crystal, which stands for the alloy with equal parts", "a parent compound's calculated gap is 0.2 to 0.4 eV too narrow, so this crystal's is probably narrower than the real alloy's"], "caution": "Some of these results are doubtful; see the notes after them.", "electron_barrier_eV": 0.84, "hole_barrier_eV": 0.9, "hse06_band_gap_eV": 1.74, "interface_energy_J_per_m2": 0.87, "interface_energy_with_no_reservoir_J_per_m2": 1.38, "values_are": "means over the cells", "cells_without_a_result": 0, "barrier_standard_error_eV": 0.07, "barrier_standard_error_is": "from the 0.14 eV by which such a contact's cells usually scatter", "chemical_potentials_against_the_elements_eV": {"Al": -0.79, "Ga": -0.45, "As": -0.45, "Rh": -0.56, "Ge": -0.56}, "cells": [{"contact_face": "(001)", "contact_strains_percent": [2.3, -1.4], "area_angstrom2": 113.8, "formula": "Al35As65Ga30Ge48Rh60", "electron_barrier_eV": 0.76, "hole_barrier_eV": 0.98, "interface_energy_J_per_m2": 0.74, "k_mesh": [4, 2, 1], "largest_force_eV_per_angstrom": 0.067, "relaxation_settled": true, "thickest_mixed_layer_angstrom": 0.0, "contact_atoms": 108, "contact_atoms_over_3.6_angstrom_from_the_semiconductors": 64, "structure_from_the_learned_potential": {"lattice_angstrom": [[-8.029, 5.667, 0.0], [-4.015, -11.333, 0.0], [3.003, 4.255, 40.161]], "species": ["Rh", "Rh", "Rh", "Rh", "Rh", "Rh", "Ge", "Ge", "Ge", "Ge", "Ge", "Ge", "Ge", "Ge", "Ge", "Ge", "Ge", "Ge", "Rh", "Rh", "Rh", "Rh", "Rh", "Rh", "Rh", "Rh", "Rh", "Rh", "Rh", "Rh", "Al", "Al", "As", "As", "Al", "Al", "Al", "As", "As", "As", "As", "Ga", "As", "As", "As", "Ga", "As", "Ga", "Ga", "Ga", "Al", "Al", "Al", "Al", "Al", "As", "As", "As", "As", "As", "Ga", "As", "Ga", "As", "Ga", "As", "Ga", "As", "Ga", "As", "Al", "Al", "Al", "Al", "Al", "As", "As", "As", "As", "As", "Ga", "As", "Ga", "As", "Ga", "As", "Ga", "As", "Ga", "As", "Al", "Al", "Al", "Al", "Al", "As", "As", "As", "As", "As", "Ga", "As", "Ga", "As", "Ga", "As", "Ga", "As", "Ga", "As", "Al", "Al", "Al", "Al", "Al", "As", "As", "As", "As", "As", "Ga", "As", "Ga", "As", "Ga", "As", "Ga", "As", "Ga", "As", "As", "As", "As", "As", "As", "Al", "Al", "Al", "Al", "Al", "Ga", "Ga", "Ga", "As", "Ga", "As", "As", "As", "Ga", "As", "As", "As", "As", "Al", "Al", "Al", "As", "As", "Al", "Al", "Rh", "Rh", "Rh", "Rh", "Rh", "Rh", "Rh", "Rh", "Rh", "Rh", "Rh", "Rh", "Ge", "Ge", "Ge", "Ge", "Ge", "Ge", "Ge", "Ge", "Ge", "Ge", "Ge", "Ge", "Rh", "Rh", "Rh", "Rh", "Rh", "Rh", "Rh", "Rh", "Rh", "Rh", "Rh", "Rh", "Ge", "Ge", "Ge", "Ge", "Ge", "Ge", "Ge", "Ge", "Ge", "Ge", "Ge", "Ge", "Rh", "Rh", "Rh", "Rh", "Rh", "Rh", "Rh", "Rh", "Rh", "Rh", "Rh", "Rh", "Ge", "Ge", "Ge", "Ge", "Ge", "Ge", "Ge", "Ge", "Ge", "Ge", "Ge", "Ge", "Rh", "Rh", "Rh", "Rh", "Rh", "Rh"], "cartesian_positions_angstrom": [[-10.643, -4.436, -16.61], [-4.628, -1.6, -16.594], [-5.144, -8.303, -16.608], [-7.135, 0.2, -16.574], [-7.922, -6.221, -16.43], [-1.916, -3.417, -16.431], [-3.47, 2.751, -15.727], [-6.234, 4.554, -15.705], [-9.508, -0.128, -15.717], [-0.926, 0.7, -15.692], [-4.248, -3.97, -15.659], [-6.92, -2.1, -15.619], [-3.667, -0.083, -15.056], [-4.115, -6.864, -15.016], [-9.679, -2.978, -14.997], [-6.136, 1.716, -15.001], [-6.902, -4.896, -14.527], [-0.91, -2.158, -14.519], [-8.336, 1.122, -13.929], [-9.443, -5.255, -13.888], [-3.44, -2.412, -13.888], [-6.369, -7.356, -13.901], [-3.953, -9.208, -13.868], [-5.911, -0.673, -13.723], [-4.181, 1.716, -13.463], [-1.836, -0.04, -13.475], [-7.852, -2.83, -13.411], [-4.579, -5.1, -13.428], [-6.54, 3.541, -13.416], [-10.242, -1.122, -13.39], [-2.347, -4.185, -12.603], [-5.542, -3.025, -12.603], [-7.62, 5.537, -12.564], [-8.357, -6.991, -12.496], [-5.974, -9.186, -12.279], [-6.372, 1.415, -12.255], [-10.026, -3.401, -12.24], [-8.047, -0.726, -12.269], [-3.898, -0.65, -12.212], [-4.329, -7.133, -12.054], [-6.02, -4.163, -10.296], [-8.024, -5.712, -10.231], [-2.053, -4.263, -10.102], [-9.939, -4.165, -9.953], [-1.994, 1.464, -9.934], [-7.946, 5.816, -10.014], [-6.05, 1.368, -9.874], [-4.081, -5.635, -9.946], [-8.091, 0.01, -9.858], [-3.992, 0.035, -9.824], [-6.035, -2.92, -8.103], [-1.998, -2.861, -8.072], [-6.009, 2.912, -7.991], [-6.042, -8.453, -7.972], [-10.04, -2.797, -7.967], [-8.012, -7.03, -8.099], [-8.038, 4.256, -8.096], [-4.032, -7.094, -7.998], [-4.024, -1.514, -7.979], [-8.016, -1.486, -7.969], [-8.029, -5.667, -6.022], [-6.022, 1.422, -6.022], [-8.029, 0.0, -6.022], [-10.037, -4.245, -6.022], [-4.015, -5.667, -6.022], [-6.022, -9.911, -6.022], [-4.015, 0.0, -6.022], [-6.022, -4.245, -6.022], [0.0, 0.0, -6.022], [-2.007, -4.245, -6.022], [-6.022, 2.833, -4.015], [-10.037, -2.833, -4.015], [-6.022, -8.5, -4.015], [-6.022, -2.833, -4.015], [-2.007, -2.833, -4.015], [-8.029, -7.089, -4.015], [-8.029, -1.422, -4.015], [-4.015, -7.089, -4.015], [-4.015, -1.422, -4.015], [-8.029, 4.245, -4.015], [-8.029, -5.667, -2.007], [-6.022, 1.422, -2.007], [-8.029, 0.0, -2.007], [-10.037, -4.245, -2.007], [-4.015, -5.667, -2.007], [-6.022, -9.911, -2.007], [-4.015, 0.0, -2.007], [-6.022, -4.245, -2.007], [0.0, 0.0, -2.007], [-2.007, -4.245, -2.007], [-6.022, 2.833, 0.0], [-10.037, -2.833, 0.0], [-6.022, -8.5, 0.0], [-6.022, -2.833, 0.0], [-2.007, -2.833, 0.0], [-8.029, -7.089, 0.0], [-8.029, -1.422, 0.0], [-4.015, -7.089, 0.0], [-4.015, -1.422, 0.0], [-8.029, 4.245, 0.0], [-8.029, -5.667, 2.007], [-6.022, 1.422, 2.007], [-8.029, 0.0, 2.007], [-10.037, -4.245, 2.007], [-4.015, -5.667, 2.007], [-6.022, -9.911, 2.007], [-4.015, 0.0, 2.007], [-6.022, -4.245, 2.007], [0.0, 0.0, 2.007], [-2.007, -4.245, 2.007], [-6.022, 2.833, 4.015], [-10.037, -2.833, 4.015], [-6.022, -8.5, 4.015], [-6.022, -2.833, 4.015], [-2.007, -2.833, 4.015], [-8.029, -7.089, 4.015], [-8.029, -1.422, 4.015], [-4.015, -7.089, 4.015], [-4.015, -1.422, 4.015], [-8.029, 4.245, 4.015], [-8.029, -5.667, 6.022], [-6.022, 1.422, 6.022], [-8.029, 0.0, 6.022], [-10.037, -4.245, 6.022], [-4.015, -5.667, 6.022], [-6.022, -9.911, 6.022], [-4.015, 0.0, 6.022], [-6.022, -4.245, 6.022], [0.0, 0.0, 6.022], [-2.007, -4.245, 6.022], [-4.006, -1.484, 7.972], [-8.043, 4.154, 7.979], [-8.05, -1.428, 7.998], [-8.043, -7.075, 8.095], [-4.002, -7.028, 8.101], [-6.028, -2.796, 7.966], [-10.062, -2.786, 7.97], [-6.014, -8.42, 7.989], [-6.017, 2.807, 8.07], [-2.025, -2.917, 8.102], [-8.013, 5.705, 9.822], [-4.079, 0.013, 9.861], [-8.097, 0.034, 9.941], [-2.039, 1.372, 9.876], [-7.952, -5.515, 10.014], [-10.029, -4.201, 9.934], [-5.928, -4.168, 9.952], [-6.071, 1.405, 10.102], [-4.013, -5.713, 10.235], [-2.01, -4.164, 10.293], [-8.352, -1.46, 12.058], [-7.921, 5.019, 12.212], [-4.035, -0.726, 12.272], [-6.006, -3.4, 12.237], [-2.357, 1.417, 12.258], [-9.997, -3.516, 12.279], [-4.345, -6.99, 12.501], [-7.623, -5.794, 12.563], [-1.527, -3.022, 12.596], [-6.368, 1.487, 12.604], [-6.236, -1.122, 13.389], [-6.548, -7.792, 13.424], [-8.602, 0.572, 13.436], [-3.839, -2.831, 13.41], [-9.875, -5.705, 13.471], [-4.186, -9.616, 13.468], [-1.9, -0.67, 13.724], [-7.974, -3.536, 13.853], [-5.438, -5.253, 13.884], [-7.461, 3.259, 13.89], [-10.388, -1.688, 13.906], [-4.327, 1.125, 13.926], [-4.933, 3.51, 14.523], [-2.895, -4.894, 14.537], [-2.127, 1.72, 15.008], [-5.666, -2.974, 14.995], [-8.135, -1.196, 15.02], [-7.687, 5.587, 15.062], [-2.909, -2.096, 15.622], [-8.272, 1.701, 15.667], [-8.961, -4.958, 15.685], [-6.243, -6.778, 15.713], [-5.496, -0.12, 15.72], [-3.473, -8.577, 15.742], [-5.944, 2.255, 16.432], [-3.922, -6.213, 16.432], [-3.123, 0.204, 16.578], [-9.162, -2.638, 16.612], [-8.649, 4.07, 16.604], [-6.639, -4.431, 16.603], [-10.969, -4.866, 17.26], [-7.522, -0.196, 17.199], [-8.246, -6.793, 17.13], [-4.91, -2.058, 17.205], [-5.51, -8.686, 17.217], [-2.245, -3.928, 17.12], [-6.575, 4.062, 18.043], [-7.226, -2.565, 18.15], [-3.932, 2.154, 17.978], [-4.572, -4.434, 18.048], [-1.22, 0.274, 18.159], [-9.951, -0.661, 17.98], [-1.233, -2.538, 18.898], [-9.869, -3.446, 18.952], [-6.533, 1.299, 18.857], [-7.256, -5.377, 18.891], [-3.849, -0.614, 18.915], [-4.525, -7.194, 18.87], [-8.878, 0.749, 19.719], [-9.584, -5.836, 19.806], [-6.227, -1.092, 19.815], [-6.884, -7.752, 19.727], [-3.579, -2.977, 19.797], [-4.238, -9.58, 19.837], [-7.239, 3.16, 20.341], [-7.872, -3.508, 20.437], [-4.569, 1.255, 20.356], [-5.242, -5.329, 20.333], [-1.866, -0.657, 20.438], [-10.597, -1.569, 20.368], [-7.539, 5.552, 21.305], [-8.254, -1.126, 21.261], [-4.855, 3.625, 21.244], [-5.527, -2.944, 21.307], [-2.239, 1.715, 21.28], [-2.844, -4.852, 21.219], [-8.232, 1.688, 22.015], [-8.95, -4.932, 22.183], [-5.571, -0.186, 22.115], [-6.244, -6.812, 22.009], [-2.924, -2.074, 22.182], [-3.561, -8.681, 22.133], [-8.531, 4.06, 22.961], [-9.239, -2.546, 23.025], [-5.915, 2.191, 22.951], [-6.516, -4.435, 22.952], [-3.248, 0.32, 23.049], [-3.954, -6.271, 22.906]]}, "structure_relaxed_in_r2scan": {"lattice_angstrom": [[-8.029, 5.667, 0.0], [-4.015, -11.333, 0.0], [3.003, 4.251, 40.118]], "species": ["Rh", "Rh", "Rh", "Rh", "Rh", "Rh", "Ge", "Ge", "Ge", "Ge", "Ge", "Ge", "Ge", "Ge", "Ge", "Ge", "Ge", "Ge", "Rh", "Rh", "Rh", "Rh", "Rh", "Rh", "Rh", "Rh", "Rh", "Rh", "Rh", "Rh", "Al", "Al", "As", "As", "Al", "Al", "Al", "As", "As", "As", "As", "Ga", "As", "As", "As", "Ga", "As", "Ga", "Ga", "Ga", "Al", "Al", "Al", "Al", "Al", "As", "As", "As", "As", "As", "Ga", "As", "Ga", "As", "Ga", "As", "Ga", "As", "Ga", "As", "Al", "Al", "Al", "Al", "Al", "As", "As", "As", "As", "As", "Ga", "As", "Ga", "As", "Ga", "As", "Ga", "As", "Ga", "As", "Al", "Al", "Al", "Al", "Al", "As", "As", "As", "As", "As", "Ga", "As", "Ga", "As", "Ga", "As", "Ga", "As", "Ga", "As", "Al", "Al", "Al", "Al", "Al", "As", "As", "As", "As", "As", "Ga", "As", "Ga", "As", "Ga", "As", "Ga", "As", "Ga", "As", "As", "As", "As", "As", "As", "Al", "Al", "Al", "Al", "Al", "Ga", "Ga", "Ga", "As", "Ga", "As", "As", "As", "Ga", "As", "As", "As", "As", "Al", "Al", "Al", "As", "As", "Al", "Al", "Rh", "Rh", "Rh", "Rh", "Rh", "Rh", "Rh", "Rh", "Rh", "Rh", "Rh", "Rh", "Ge", "Ge", "Ge", "Ge", "Ge", "Ge", "Ge", "Ge", "Ge", "Ge", "Ge", "Ge", "Rh", "Rh", "Rh", "Rh", "Rh", "Rh", "Rh", "Rh", "Rh", "Rh", "Rh", "Rh", "Ge", "Ge", "Ge", "Ge", "Ge", "Ge", "Ge", "Ge", "Ge", "Ge", "Ge", "Ge", "Rh", "Rh", "Rh", "Rh", "Rh", "Rh", "Rh", "Rh", "Rh", "Rh", "Rh", "Rh", "Ge", "Ge", "Ge", "Ge", "Ge", "Ge", "Ge", "Ge", "Ge", "Ge", "Ge", "Ge", "Rh", "Rh", "Rh", "Rh", "Rh", "Rh"], "cartesian_positions_angstrom": [[-10.645, -4.443, -16.601], [-4.636, -1.617, -16.606], [-5.164, -8.286, -16.569], [-7.145, 0.206, -16.558], [-7.893, -6.235, -16.422], [-1.904, -3.429, -16.418], [-3.48, 2.747, -15.71], [-6.219, 4.549, -15.719], [-9.508, -0.136, -15.723], [-0.949, 0.708, -15.695], [-4.254, -3.985, -15.631], [-6.925, -2.099, -15.609], [-3.715, -0.094, -15.046], [-4.111, -6.835, -14.982], [-9.669, -2.978, -14.991], [-6.141, 1.722, -14.99], [-6.911, -4.882, -14.485], [-0.887, -2.134, -14.532], [-8.326, 1.132, -13.928], [-9.424, -5.226, -13.885], [-3.429, -2.393, -13.906], [-6.339, -7.356, -13.881], [-3.971, -9.214, -13.832], [-5.905, -0.636, -13.711], [-4.186, 1.728, -13.43], [-1.856, -0.016, -13.475], [-7.856, -2.81, -13.375], [-4.568, -5.103, -13.351], [-6.512, 3.559, -13.392], [-10.259, -1.162, -13.358], [-2.325, -4.147, -12.617], [-5.531, -2.983, -12.624], [-7.631, 5.548, -12.6], [-8.33, -6.99, -12.466], [-5.996, -9.174, -12.247], [-6.401, 1.426, -12.242], [-10.023, -3.419, -12.238], [-8.061, -0.69, -12.243], [-3.92, -0.666, -12.202], [-4.343, -7.193, -12.041], [-6.025, -4.142, -10.299], [-7.996, -5.727, -10.253], [-2.05, -4.24, -10.098], [-9.943, -4.207, -9.953], [-2.006, 1.433, -9.923], [-7.956, 5.781, -10.026], [-6.05, 1.361, -9.85], [-4.077, -5.611, -9.983], [-8.092, 0.022, -9.857], [-4.008, 0.012, -9.823], [-6.036, -2.915, -8.111], [-1.998, -2.861, -8.069], [-5.997, 2.912, -7.997], [-6.032, -8.455, -7.981], [-10.046, -2.804, -7.984], [-8.001, -7.023, -8.09], [-8.035, 4.252, -8.082], [-4.028, -7.078, -8.015], [-4.027, -1.513, -7.965], [-8.023, -1.484, -7.974], [-8.029, -5.667, -6.022], [-6.022, 1.422, -6.022], [-8.029, 0.0, -6.022], [-10.037, -4.245, -6.022], [-4.015, -5.667, -6.022], [-6.022, -9.911, -6.022], [-4.015, 0.0, -6.022], [-6.022, -4.245, -6.022], [0.0, 0.0, -6.022], [-2.007, -4.245, -6.022], [-6.022, 2.833, -4.015], [-10.037, -2.833, -4.015], [-6.022, -8.5, -4.015], [-6.022, -2.833, -4.015], [-2.007, -2.833, -4.015], [-8.029, -7.089, -4.015], [-8.029, -1.422, -4.015], [-4.015, -7.089, -4.015], [-4.015, -1.422, -4.015], [-8.029, 4.245, -4.015], [-8.029, -5.667, -2.007], [-6.022, 1.422, -2.007], [-8.029, 0.0, -2.007], [-10.037, -4.245, -2.007], [-4.015, -5.667, -2.007], [-6.022, -9.911, -2.007], [-4.015, 0.0, -2.007], [-6.022, -4.245, -2.007], [0.0, 0.0, -2.007], [-2.007, -4.245, -2.007], [-6.022, 2.833, 0.0], [-10.037, -2.833, 0.0], [-6.022, -8.5, 0.0], [-6.022, -2.833, 0.0], [-2.007, -2.833, 0.0], [-8.029, -7.089, 0.0], [-8.029, -1.422, 0.0], [-4.015, -7.089, 0.0], [-4.015, -1.422, 0.0], [-8.029, 4.245, 0.0], [-8.029, -5.667, 2.007], [-6.022, 1.422, 2.007], [-8.029, 0.0, 2.007], [-10.037, -4.245, 2.007], [-4.015, -5.667, 2.007], [-6.022, -9.911, 2.007], [-4.015, 0.0, 2.007], [-6.022, -4.245, 2.007], [0.0, 0.0, 2.007], [-2.007, -4.245, 2.007], [-6.022, 2.833, 4.015], [-10.037, -2.833, 4.015], [-6.022, -8.5, 4.015], [-6.022, -2.833, 4.015], [-2.007, -2.833, 4.015], [-8.029, -7.089, 4.015], [-8.029, -1.422, 4.015], [-4.015, -7.089, 4.015], [-4.015, -1.422, 4.015], [-8.029, 4.245, 4.015], [-8.029, -5.667, 6.022], [-6.022, 1.422, 6.022], [-8.029, 0.0, 6.022], [-10.037, -4.245, 6.022], [-4.015, -5.667, 6.022], [-6.022, -9.911, 6.022], [-4.015, 0.0, 6.022], [-6.022, -4.245, 6.022], [0.0, 0.0, 6.022], [-2.007, -4.245, 6.022], [-4.01, -1.482, 7.977], [-8.044, 4.154, 7.968], [-8.044, -1.414, 8.015], [-8.037, -7.08, 8.084], [-3.989, -7.022, 8.093], [-6.032, -2.805, 7.987], [-10.05, -2.79, 7.983], [-6.0, -8.421, 7.999], [-6.015, 2.806, 8.072], [-2.024, -2.916, 8.113], [-8.027, 5.68, 9.828], [-4.08, 0.022, 9.863], [-8.094, 0.055, 9.982], [-2.039, 1.364, 9.856], [-7.959, -5.552, 10.032], [-10.039, -4.233, 9.928], [-5.931, -4.206, 9.959], [-6.068, 1.426, 10.102], [-3.984, -5.728, 10.259], [-2.013, -4.143, 10.302], [-8.365, -1.52, 12.051], [-7.942, 5.005, 12.211], [-4.05, -0.689, 12.251], [-6.009, -3.418, 12.246], [-2.389, 1.43, 12.251], [-10.019, -3.504, 12.253], [-4.322, -6.99, 12.476], [-7.638, -5.784, 12.609], [-1.523, -2.983, 12.632], [-6.346, 1.522, 12.625], [-6.248, -1.158, 13.366], [-6.518, -7.772, 13.405], [-8.59, 0.566, 13.366], [-3.846, -2.807, 13.388], [-9.892, -5.679, 13.483], [-4.191, -9.605, 13.442], [-1.897, -0.633, 13.723], [-7.99, -3.542, 13.835], [-5.413, -5.224, 13.898], [-7.452, 3.275, 13.914], [-10.36, -1.689, 13.889], [-4.317, 1.139, 13.938], [-4.907, 3.538, 14.545], [-2.903, -4.884, 14.495], [-2.13, 1.728, 15.004], [-5.661, -2.973, 15.002], [-8.132, -1.172, 14.992], [-7.737, 5.569, 15.056], [-2.916, -2.095, 15.621], [-8.283, 1.679, 15.645], [-8.986, -4.954, 15.699], [-6.221, -6.774, 15.738], [-5.493, -0.125, 15.731], [-3.491, -8.591, 15.722], [-5.942, 2.248, 16.429], [-3.866, -6.242, 16.436], [-3.127, 0.205, 16.569], [-9.193, -2.615, 16.582], [-8.651, 4.046, 16.626], [-6.652, -4.431, 16.608], [-10.976, -4.869, 17.235], [-7.535, -0.198, 17.163], [-8.251, -6.797, 17.092], [-4.905, -2.07, 17.188], [-5.51, -8.693, 17.197], [-2.249, -3.937, 17.081], [-6.58, 4.057, 18.039], [-7.244, -2.559, 18.138], [-3.932, 2.144, 17.974], [-4.576, -4.453, 18.032], [-1.227, 0.263, 18.16], [-9.942, -0.669, 18.005], [-1.233, -2.556, 18.88], [-9.872, -3.423, 18.93], [-6.525, 1.317, 18.822], [-7.25, -5.38, 18.87], [-3.845, -0.587, 18.908], [-4.515, -7.181, 18.848], [-8.835, 0.738, 19.722], [-9.581, -5.819, 19.778], [-6.232, -1.074, 19.798], [-6.863, -7.751, 19.712], [-3.594, -2.952, 19.77], [-4.238, -9.562, 19.818], [-7.239, 3.178, 20.335], [-7.854, -3.506, 20.411], [-4.585, 1.278, 20.349], [-5.241, -5.314, 20.316], [-1.824, -0.672, 20.419], [-10.592, -1.55, 20.368], [-7.527, 5.567, 21.299], [-8.246, -1.138, 21.256], [-4.855, 3.645, 21.224], [-5.524, -2.931, 21.298], [-2.241, 1.703, 21.261], [-2.84, -4.822, 21.199], [-8.243, 1.689, 21.998], [-8.945, -4.941, 22.148], [-5.573, -0.2, 22.088], [-6.252, -6.82, 21.973], [-2.927, -2.089, 22.135], [-3.573, -8.694, 22.106], [-8.553, 4.064, 22.965], [-9.251, -2.549, 23.033], [-5.904, 2.172, 22.942], [-6.513, -4.45, 22.939], [-3.246, 0.304, 23.057], [-3.958, -6.277, 22.896]]}}, {"contact_face": "(001)", "contact_strains_percent": [0.7, 0.2], "area_angstrom2": 113.8, "formula": "Al36As66Ga30Ge48Rh60", "electron_barrier_eV": 0.87, "hole_barrier_eV": 0.87, "interface_energy_J_per_m2": 0.88, "k_mesh": [6, 2, 1], "largest_force_eV_per_angstrom": 0.087, "relaxation_settled": true, "thickest_mixed_layer_angstrom": 0.0, "contact_atoms": 108, "contact_atoms_over_3.6_angstrom_from_the_semiconductors": 70, "structure_from_the_learned_potential": {"lattice_angstrom": [[0.0, 5.667, 0.0], [-20.073, 0.0, 0.0], [-0.692, -2.817, 40.158]], "species": ["Rh", "Rh", "Rh", "Rh", "Rh", "Rh", "Ge", "Ge", "Ge", "Ge", "Ge", "Ge", "Ge", "Ge", "Ge", "Ge", "Ge", "Ge", "Rh", "Rh", "Rh", "Rh", "Rh", "Rh", "Rh", "Rh", "Rh", "Rh", "Rh", "Rh", "Al", "As", "Al", "As", "As", "Al", "Al", "Al", "Al", "As", "As", "Ga", "As", "As", "As", "As", "As", "Ga", "Ga", "Ga", "Ga", "Al", "Al", "Al", "As", "Al", "Al", "As", "As", "As", "As", "Ga", "As", "Ga", "As", "Ga", "As", "Ga", "As", "Ga", "As", "Al", "Al", "Al", "Al", "Al", "As", "As", "As", "As", "As", "Ga", "As", "Ga", "As", "Ga", "As", "Ga", "As", "Ga", "As", "Al", "Al", "Al", "Al", "Al", "As", "As", "As", "As", "As", "Ga", "As", "Ga", "As", "Ga", "As", "Ga", "As", "Ga", "As", "Al", "Al", "Al", "Al", "Al", "As", "As", "As", "As", "As", "Ga", "As", "Ga", "As", "Ga", "As", "Ga", "As", "Ga", "As", "As", "As", "As", "As", "Al", "Al", "As", "Al", "Al", "Al", "Ga", "Ga", "Ga", "Ga", "As", "As", "As", "As", "As", "Ga", "Al", "As", "Al", "As", "Al", "Al", "Al", "As", "As", "As", "As", "Rh", "Rh", "Rh", "Rh", "Rh", "Rh", "Rh", "Rh", "Rh", "Rh", "Rh", "Rh", "Ge", "Ge", "Ge", "Ge", "Ge", "Ge", "Ge", "Ge", "Ge", "Ge", "Ge", "Ge", "Rh", "Rh", "Rh", "Rh", "Rh", "Rh", "Rh", "Rh", "Rh", "Rh", "Rh", "Rh", "Ge", "Ge", "Ge", "Ge", "Ge", "Ge", "Ge", "Ge", "Ge", "Ge", "Ge", "Ge", "Rh", "Rh", "Rh", "Rh", "Rh", "Rh", "Rh", "Rh", "Rh", "Rh", "Rh", "Rh", "Ge", "Ge", "Ge", "Ge", "Ge", "Ge", "Ge", "Ge", "Ge", "Ge", "Ge", "Ge", "Rh", "Rh", "Rh", "Rh", "Rh", "Rh"], "cartesian_positions_angstrom": [[-18.623, 3.448, -16.622], [-5.408, 3.446, -16.627], [-15.319, 3.422, -16.556], [-8.763, 3.418, -16.563], [-12.06, 3.457, -16.516], [-1.97, 3.41, -16.528], [-3.705, 5.082, -15.814], [-0.248, 5.085, -15.8], [-16.993, 5.08, -15.691], [-7.065, 5.073, -15.72], [-10.398, 5.142, -15.661], [-13.692, 5.146, -15.636], [-5.473, 1.721, -15.014], [-18.584, 1.72, -15.008], [-15.354, 1.644, -14.878], [-8.714, 1.637, -14.89], [-1.985, 1.602, -14.937], [-12.04, 1.873, -14.721], [-10.226, 3.437, -13.843], [-16.957, 3.366, -13.828], [-13.855, 3.441, -13.826], [-7.119, 3.359, -13.849], [-3.786, 3.401, -13.855], [-0.19, 3.398, -13.847], [-3.89, 0.629, -13.523], [-0.086, 0.628, -13.51], [-10.508, 0.532, -13.398], [-13.558, 0.534, -13.382], [-6.9, 0.512, -13.396], [-17.155, 0.518, -13.381], [-1.989, 4.857, -13.17], [-12.032, 4.416, -12.486], [-1.992, 2.132, -12.404], [-8.629, 4.756, -12.36], [-15.437, 4.753, -12.34], [-8.763, 2.044, -12.302], [-15.308, 2.043, -12.285], [-5.482, 2.199, -12.223], [-18.582, 2.196, -12.205], [-5.178, 4.716, -12.228], [-18.876, 4.713, -12.213], [-12.038, 5.683, -10.267], [-9.987, 1.514, -10.162], [-14.087, 1.511, -10.149], [-2.004, 1.344, -10.06], [-6.064, 1.485, -9.937], [-18.014, 1.481, -9.921], [-8.096, 5.644, -9.962], [-4.125, 5.677, -10.004], [-19.958, 5.682, -9.996], [-15.983, 5.647, -9.947], [-10.072, 2.841, -8.052], [-14.009, 2.844, -8.048], [-2.008, 2.786, -8.05], [-12.04, 4.313, -8.129], [-18.075, 2.875, -7.955], [-6.012, 2.871, -7.962], [-3.996, 4.219, -8.038], [-0.02, 4.218, -8.037], [-8.043, 4.207, -8.002], [-16.041, 4.204, -7.996], [-16.059, 0.0, -6.022], [-18.066, 1.422, -6.022], [-12.044, 0.0, -6.022], [-14.051, 1.422, -6.022], [-8.029, 0.0, -6.022], [-10.037, 1.422, -6.022], [-4.015, 0.0, -6.022], [-6.022, 1.422, -6.022], [0.0, 0.0, -6.022], [-2.007, 1.422, -6.022], [-18.066, 2.833, -4.015], [-14.051, 2.833, -4.015], [-10.037, 2.833, -4.015], [-6.022, 2.833, -4.015], [-2.007, 2.833, -4.015], [-16.059, 4.245, -4.015], [-12.044, 4.245, -4.015], [-8.029, 4.245, -4.015], [-4.015, 4.245, -4.015], [0.0, 4.245, -4.015], [-16.059, 0.0, -2.007], [-18.066, 1.422, -2.007], [-12.044, 0.0, -2.007], [-14.051, 1.422, -2.007], [-8.029, 0.0, -2.007], [-10.037, 1.422, -2.007], [-4.015, 0.0, -2.007], [-6.022, 1.422, -2.007], [0.0, 0.0, -2.007], [-2.007, 1.422, -2.007], [-18.066, 2.833, 0.0], [-14.051, 2.833, 0.0], [-10.037, 2.833, 0.0], [-6.022, 2.833, 0.0], [-2.007, 2.833, 0.0], [-16.059, 4.245, 0.0], [-12.044, 4.245, 0.0], [-8.029, 4.245, 0.0], [-4.015, 4.245, 0.0], [0.0, 4.245, 0.0], [-16.059, 0.0, 2.007], [-18.066, 1.422, 2.007], [-12.044, 0.0, 2.007], [-14.051, 1.422, 2.007], [-8.029, 0.0, 2.007], [-10.037, 1.422, 2.007], [-4.015, 0.0, 2.007], [-6.022, 1.422, 2.007], [0.0, 0.0, 2.007], [-2.007, 1.422, 2.007], [-18.066, 2.833, 4.015], [-14.051, 2.833, 4.015], [-10.037, 2.833, 4.015], [-6.022, 2.833, 4.015], [-2.007, 2.833, 4.015], [-16.059, 4.245, 4.015], [-12.044, 4.245, 4.015], [-8.029, 4.245, 4.015], [-4.015, 4.245, 4.015], [0.0, 4.245, 4.015], [-16.059, 0.0, 6.022], [-18.066, 1.422, 6.022], [-12.044, 0.0, 6.022], [-14.051, 1.422, 6.022], [-8.029, 0.0, 6.022], [-10.037, 1.422, 6.022], [-4.015, 0.0, 6.022], [-6.022, 1.422, 6.022], [0.0, 0.0, 6.022], [-2.007, 1.422, 6.022], [-12.054, 4.201, 7.999], [-20.072, 4.204, 8.006], [-4.025, 4.224, 8.037], [-8.023, 4.223, 8.031], [-2.026, 2.853, 7.979], [-10.023, 2.857, 7.972], [-16.065, 4.312, 8.127], [-6.023, 2.826, 8.012], [-18.038, 2.846, 8.048], [-14.092, 2.85, 8.042], [-20.022, 5.645, 9.963], [-12.101, 5.647, 9.949], [-3.94, 5.664, 10.025], [-8.104, 5.659, 10.018], [-6.022, 1.372, 9.968], [-1.983, 1.467, 9.968], [-10.059, 1.468, 9.956], [-14.008, 1.506, 10.134], [-18.121, 1.511, 10.151], [-16.07, 5.686, 10.26], [-2.642, 2.172, 12.252], [-2.812, 4.671, 12.295], [-9.388, 2.179, 12.232], [-9.222, 4.671, 12.274], [-6.02, 2.09, 12.308], [-19.338, 2.057, 12.295], [-12.788, 2.063, 12.259], [-19.482, 4.779, 12.364], [-12.649, 4.782, 12.335], [-6.022, 4.73, 12.446], [-16.073, 4.429, 12.48], [-10.901, 0.543, 13.363], [-1.144, 0.543, 13.409], [-17.599, 0.55, 13.397], [-14.534, 0.555, 13.361], [-4.237, 0.596, 13.469], [-7.812, 0.598, 13.463], [-0.93, 3.386, 13.806], [-11.13, 3.384, 13.769], [-4.416, 3.428, 13.882], [-17.887, 3.459, 13.833], [-7.637, 3.43, 13.878], [-14.241, 3.46, 13.803], [-16.058, 1.892, 14.703], [-12.722, 1.662, 14.84], [-19.405, 1.658, 14.882], [-6.029, 1.648, 14.941], [-9.405, 1.735, 14.945], [-2.657, 1.73, 14.975], [-17.718, 5.159, 15.668], [-14.389, 5.165, 15.618], [-11.066, 5.094, 15.652], [-1.002, 5.084, 15.712], [-4.354, 5.103, 15.776], [-7.723, 5.099, 15.774], [-16.03, 3.48, 16.487], [-6.033, 3.418, 16.592], [-19.376, 3.437, 16.549], [-12.746, 3.442, 16.513], [-9.442, 3.456, 16.569], [-2.661, 3.451, 16.599], [-16.024, 0.636, 17.085], [-19.391, 0.595, 17.147], [-2.64, 0.6, 17.21], [-6.042, 0.578, 17.216], [-9.466, 0.608, 17.18], [-12.729, 0.604, 17.105], [-17.683, 2.339, 17.998], [-0.961, 2.331, 18.058], [-4.351, 2.314, 18.068], [-7.743, 2.322, 18.038], [-11.108, 2.336, 18.054], [-14.398, 2.339, 18.015], [-16.015, 4.567, 18.828], [-19.358, 4.53, 18.913], [-2.661, 4.521, 18.956], [-6.058, 4.514, 18.966], [-9.449, 4.537, 18.921], [-12.744, 4.532, 18.853], [-17.652, 0.6, 19.738], [-0.966, 0.583, 19.792], [-4.346, 0.576, 19.803], [-7.785, 0.585, 19.772], [-11.149, 0.597, 19.789], [-14.363, 0.606, 19.762], [-17.628, 3.432, 20.324], [-0.96, 3.421, 20.371], [-4.353, 3.413, 20.381], [-7.794, 3.417, 20.358], [-11.126, 3.432, 20.376], [-14.396, 3.44, 20.348], [-16.023, 1.701, 21.254], [-19.337, 1.704, 21.182], [-2.656, 1.679, 21.224], [-6.07, 1.693, 21.177], [-9.448, 1.694, 21.241], [-12.756, 1.734, 21.297], [-17.648, 5.173, 22.058], [-0.971, 5.158, 22.117], [-4.361, 5.152, 22.126], [-7.791, 5.167, 22.085], [-11.113, 5.17, 22.116], [-14.368, 5.172, 22.094], [-16.025, 3.435, 23.005], [-19.293, 3.444, 22.926], [-2.659, 3.414, 22.947], [-6.118, 3.438, 22.927], [-9.441, 3.428, 22.998], [-12.756, 3.465, 23.041]]}, "structure_relaxed_in_r2scan": {"lattice_angstrom": [[0.0, 5.667, 0.0], [-20.073, 0.0, 0.0], [-0.682, -2.826, 40.132]], "species": ["Rh", "Rh", "Rh", "Rh", "Rh", "Rh", "Ge", "Ge", "Ge", "Ge", "Ge", "Ge", "Ge", "Ge", "Ge", "Ge", "Ge", "Ge", "Rh", "Rh", "Rh", "Rh", "Rh", "Rh", "Rh", "Rh", "Rh", "Rh", "Rh", "Rh", "Al", "As", "Al", "As", "As", "Al", "Al", "Al", "Al", "As", "As", "Ga", "As", "As", "As", "As", "As", "Ga", "Ga", "Ga", "Ga", "Al", "Al", "Al", "As", "Al", "Al", "As", "As", "As", "As", "Ga", "As", "Ga", "As", "Ga", "As", "Ga", "As", "Ga", "As", "Al", "Al", "Al", "Al", "Al", "As", "As", "As", "As", "As", "Ga", "As", "Ga", "As", "Ga", "As", "Ga", "As", "Ga", "As", "Al", "Al", "Al", "Al", "Al", "As", "As", "As", "As", "As", "Ga", "As", "Ga", "As", "Ga", "As", "Ga", "As", "Ga", "As", "Al", "Al", "Al", "Al", "Al", "As", "As", "As", "As", "As", "Ga", "As", "Ga", "As", "Ga", "As", "Ga", "As", "Ga", "As", "As", "As", "As", "As", "Al", "Al", "As", "Al", "Al", "Al", "Ga", "Ga", "Ga", "Ga", "As", "As", "As", "As", "As", "Ga", "Al", "As", "Al", "As", "Al", "Al", "Al", "As", "As", "As", "As", "Rh", "Rh", "Rh", "Rh", "Rh", "Rh", "Rh", "Rh", "Rh", "Rh", "Rh", "Rh", "Ge", "Ge", "Ge", "Ge", "Ge", "Ge", "Ge", "Ge", "Ge", "Ge", "Ge", "Ge", "Rh", "Rh", "Rh", "Rh", "Rh", "Rh", "Rh", "Rh", "Rh", "Rh", "Rh", "Rh", "Ge", "Ge", "Ge", "Ge", "Ge", "Ge", "Ge", "Ge", "Ge", "Ge", "Ge", "Ge", "Rh", "Rh", "Rh", "Rh", "Rh", "Rh", "Rh", "Rh", "Rh", "Rh", "Rh", "Rh", "Ge", "Ge", "Ge", "Ge", "Ge", "Ge", "Ge", "Ge", "Ge", "Ge", "Ge", "Ge", "Rh", "Rh", "Rh", "Rh", "Rh", "Rh"], "cartesian_positions_angstrom": [[-18.704, 3.46, -16.628], [-5.34, 3.461, -16.608], [-15.354, 3.425, -16.575], [-8.727, 3.42, -16.56], [-12.054, 3.459, -16.527], [-1.985, 3.434, -16.521], [-3.682, 5.133, -15.778], [-0.288, 5.13, -15.783], [-17.036, 5.1, -15.757], [-7.033, 5.095, -15.764], [-10.37, 5.136, -15.676], [-13.72, 5.143, -15.668], [-5.432, 1.724, -14.996], [-18.629, 1.726, -15.007], [-15.406, 1.631, -14.893], [-8.665, 1.625, -14.889], [-1.989, 1.613, -14.917], [-12.039, 1.852, -14.708], [-10.228, 3.378, -13.844], [-17.024, 3.35, -13.91], [-13.856, 3.381, -13.848], [-7.046, 3.345, -13.914], [-3.789, 3.395, -13.846], [-0.186, 3.398, -13.85], [-3.893, 0.605, -13.457], [-0.09, 0.608, -13.461], [-10.509, 0.486, -13.368], [-13.566, 0.488, -13.363], [-6.856, 0.508, -13.387], [-17.213, 0.509, -13.387], [-1.989, 4.819, -13.108], [-12.04, 4.365, -12.488], [-1.991, 2.082, -12.415], [-8.564, 4.726, -12.341], [-15.509, 4.729, -12.334], [-8.734, 2.058, -12.317], [-15.34, 2.058, -12.315], [-5.482, 2.23, -12.21], [-18.585, 2.23, -12.207], [-5.118, 4.706, -12.09], [-18.942, 4.71, -12.09], [-12.037, 5.666, -10.285], [-9.974, 1.482, -10.165], [-14.098, 1.485, -10.164], [-2.0, 1.377, -10.032], [-6.076, 1.478, -9.938], [-17.999, 1.48, -9.934], [-8.078, 5.608, -9.974], [-4.103, 5.701, -9.964], [-19.97, 5.703, -9.961], [-15.995, 5.611, -9.968], [-10.06, 2.826, -8.074], [-14.018, 2.827, -8.073], [-2.004, 2.812, -8.036], [-12.039, 4.303, -8.132], [-18.063, 2.868, -7.969], [-6.018, 2.866, -7.972], [-3.998, 4.229, -8.016], [-0.01, 4.228, -8.016], [-8.039, 4.211, -7.99], [-16.04, 4.21, -7.988], [-16.059, 0.0, -6.022], [-18.066, 1.422, -6.022], [-12.044, 0.0, -6.022], [-14.051, 1.422, -6.022], [-8.029, 0.0, -6.022], [-10.037, 1.422, -6.022], [-4.015, 0.0, -6.022], [-6.022, 1.422, -6.022], [0.0, 0.0, -6.022], [-2.007, 1.422, -6.022], [-18.066, 2.833, -4.015], [-14.051, 2.833, -4.015], [-10.037, 2.833, -4.015], [-6.022, 2.833, -4.015], [-2.007, 2.833, -4.015], [-16.059, 4.245, -4.015], [-12.044, 4.245, -4.015], [-8.029, 4.245, -4.015], [-4.015, 4.245, -4.015], [0.0, 4.245, -4.015], [-16.059, 0.0, -2.007], [-18.066, 1.422, -2.007], [-12.044, 0.0, -2.007], [-14.051, 1.422, -2.007], [-8.029, 0.0, -2.007], [-10.037, 1.422, -2.007], [-4.015, 0.0, -2.007], [-6.022, 1.422, -2.007], [0.0, 0.0, -2.007], [-2.007, 1.422, -2.007], [-18.066, 2.833, 0.0], [-14.051, 2.833, 0.0], [-10.037, 2.833, 0.0], [-6.022, 2.833, 0.0], [-2.007, 2.833, 0.0], [-16.059, 4.245, 0.0], [-12.044, 4.245, 0.0], [-8.029, 4.245, 0.0], [-4.015, 4.245, 0.0], [0.0, 4.245, 0.0], [-16.059, 0.0, 2.007], [-18.066, 1.422, 2.007], [-12.044, 0.0, 2.007], [-14.051, 1.422, 2.007], [-8.029, 0.0, 2.007], [-10.037, 1.422, 2.007], [-4.015, 0.0, 2.007], [-6.022, 1.422, 2.007], [0.0, 0.0, 2.007], [-2.007, 1.422, 2.007], [-18.066, 2.833, 4.015], [-14.051, 2.833, 4.015], [-10.037, 2.833, 4.015], [-6.022, 2.833, 4.015], [-2.007, 2.833, 4.015], [-16.059, 4.245, 4.015], [-12.044, 4.245, 4.015], [-8.029, 4.245, 4.015], [-4.015, 4.245, 4.015], [0.0, 4.245, 4.015], [-16.059, 0.0, 6.022], [-18.066, 1.422, 6.022], [-12.044, 0.0, 6.022], [-14.051, 1.422, 6.022], [-8.029, 0.0, 6.022], [-10.037, 1.422, 6.022], [-4.015, 0.0, 6.022], [-6.022, 1.422, 6.022], [0.0, 0.0, 6.022], [-2.007, 1.422, 6.022], [-12.046, 4.205, 7.998], [-20.076, 4.207, 8.001], [-4.026, 4.23, 8.014], [-8.02, 4.229, 8.012], [-2.023, 2.847, 7.991], [-10.024, 2.848, 7.99], [-16.062, 4.306, 8.13], [-6.023, 2.838, 8.008], [-18.045, 2.833, 8.073], [-14.079, 2.834, 8.072], [-20.045, 5.627, 9.974], [-12.078, 5.628, 9.968], [-3.983, 5.659, 10.002], [-8.07, 5.659, 9.996], [-6.027, 1.411, 9.968], [-1.997, 1.454, 9.965], [-10.052, 1.456, 9.964], [-13.995, 1.482, 10.155], [-18.13, 1.484, 10.157], [-16.065, 5.662, 10.286], [-2.645, 2.196, 12.237], [-2.851, 4.653, 12.17], [-9.398, 2.197, 12.235], [-9.196, 4.654, 12.166], [-6.028, 2.106, 12.327], [-19.366, 2.067, 12.303], [-12.752, 2.071, 12.293], [-19.528, 4.756, 12.344], [-12.592, 4.763, 12.338], [-6.026, 4.702, 12.384], [-16.062, 4.368, 12.492], [-10.846, 0.518, 13.372], [-1.198, 0.515, 13.376], [-17.587, 0.506, 13.374], [-14.533, 0.512, 13.356], [-4.221, 0.56, 13.402], [-7.833, 0.559, 13.409], [-0.957, 3.352, 13.867], [-11.093, 3.354, 13.859], [-4.405, 3.398, 13.903], [-17.892, 3.401, 13.834], [-7.65, 3.398, 13.908], [-14.222, 3.404, 13.827], [-16.056, 1.892, 14.682], [-12.669, 1.64, 14.864], [-19.453, 1.634, 14.873], [-6.03, 1.62, 14.899], [-9.361, 1.758, 14.936], [-2.693, 1.753, 14.93], [-17.745, 5.152, 15.677], [-14.364, 5.162, 15.655], [-11.035, 5.113, 15.706], [-1.014, 5.11, 15.718], [-4.364, 5.131, 15.751], [-7.699, 5.122, 15.76], [-16.039, 3.48, 16.504], [-6.024, 3.421, 16.557], [-19.41, 3.438, 16.538], [-12.715, 3.442, 16.539], [-9.391, 3.47, 16.586], [-2.683, 3.47, 16.572], [-16.044, 0.641, 17.051], [-19.406, 0.614, 17.135], [-2.656, 0.628, 17.161], [-6.035, 0.596, 17.182], [-9.409, 0.629, 17.175], [-12.709, 0.618, 17.126], [-17.714, 2.364, 17.982], [-0.989, 2.371, 18.041], [-4.362, 2.35, 18.047], [-7.699, 2.36, 18.048], [-11.071, 2.368, 18.062], [-14.391, 2.35, 18.003], [-16.033, 4.579, 18.835], [-19.386, 4.52, 18.891], [-2.675, 4.533, 18.901], [-6.033, 4.503, 18.917], [-9.403, 4.546, 18.933], [-12.727, 4.516, 18.869], [-17.695, 0.603, 19.71], [-0.994, 0.59, 19.75], [-4.354, 0.583, 19.762], [-7.702, 0.592, 19.759], [-11.123, 0.598, 19.784], [-14.356, 0.602, 19.753], [-17.66, 3.433, 20.314], [-1.006, 3.423, 20.356], [-4.329, 3.418, 20.366], [-7.733, 3.425, 20.37], [-11.085, 3.433, 20.386], [-14.41, 3.434, 20.34], [-16.044, 1.685, 21.217], [-19.376, 1.709, 21.153], [-2.67, 1.677, 21.206], [-6.03, 1.705, 21.184], [-9.4, 1.683, 21.214], [-12.741, 1.748, 21.27], [-17.682, 5.202, 22.033], [-1.006, 5.193, 22.062], [-4.335, 5.186, 22.075], [-7.746, 5.207, 22.07], [-11.08, 5.194, 22.104], [-14.369, 5.182, 22.082], [-16.037, 3.443, 22.973], [-19.356, 3.46, 22.912], [-2.664, 3.436, 22.939], [-6.058, 3.46, 22.933], [-9.408, 3.436, 22.983], [-12.732, 3.468, 23.052]]}}, {"contact_face": "(001)", "contact_strains_percent": [0.2, -3.3], "area_angstrom2": 91.0, "formula": "Al30As52Ga24Ge40Rh50", "electron_barrier_eV": 0.82, "hole_barrier_eV": 0.91, "interface_energy_J_per_m2": 0.9, "rough_electron_barriers_at_the_semiconductors_upper_and_lower_faces_from_the_field_in_its_middle_eV": [0.76, 0.89], "k_mesh": [6, 2, 1], "largest_force_eV_per_angstrom": 0.09, "relaxation_settled": true, "thickest_mixed_layer_angstrom": 0.0, "contact_atoms": 90, "contact_atoms_over_3.6_angstrom_from_the_semiconductors": 57, "structure_from_the_learned_potential": {"lattice_angstrom": [[0.0, 5.667, 0.0], [-16.059, 0.0, 0.0], [1.304, 0.239, 40.772]], "species": ["Rh", "Rh", "Rh", "Rh", "Rh", "Ge", "Ge", "Ge", "Ge", "Ge", "Ge", "Ge", "Ge", "Ge", "Ge", "Rh", "Rh", "Rh", "Rh", "Rh", "Rh", "Rh", "Rh", "Rh", "Rh", "Al", "Al", "Al", "Al", "Al", "As", "As", "As", "As", "As", "As", "As", "As", "Ga", "Ga", "Ga", "Ga", "Al", "Al", "Al", "Al", "As", "As", "As", "As", "Ga", "As", "Ga", "As", "Ga", "As", "Ga", "As", "Al", "Al", "Al", "Al", "As", "As", "As", "As", "Ga", "As", "Ga", "As", "Ga", "As", "Ga", "As", "Al", "Al", "Al", "Al", "As", "As", "As", "As", "Ga", "As", "Ga", "As", "Ga", "As", "Ga", "As", "Al", "Al", "Al", "Al", "As", "As", "As", "As", "Ga", "As", "Ga", "As", "Ga", "As", "Ga", "As", "As", "As", "As", "Al", "Al", "As", "Al", "Al", "Ga", "Ga", "Ga", "As", "As", "As", "Ga", "As", "As", "As", "Al", "Al", "Al", "Al", "As", "As", "Al", "Rh", "Rh", "Rh", "Rh", "Rh", "Rh", "Rh", "Rh", "Rh", "Rh", "Ge", "Ge", "Ge", "Ge", "Ge", "Ge", "Ge", "Ge", "Ge", "Ge", "Rh", "Rh", "Rh", "Rh", "Rh", "Rh", "Rh", "Rh", "Rh", "Rh", "Ge", "Ge", "Ge", "Ge", "Ge", "Ge", "Ge", "Ge", "Ge", "Ge", "Rh", "Rh", "Rh", "Rh", "Rh", "Rh", "Rh", "Rh", "Rh", "Rh", "Ge", "Ge", "Ge", "Ge", "Ge", "Ge", "Ge", "Ge", "Ge", "Ge", "Rh", "Rh", "Rh", "Rh", "Rh"], "cartesian_positions_angstrom": [[-12.284, 3.094, -17.04], [-15.69, 3.097, -16.992], [-9.118, 3.143, -16.843], [-5.984, 3.137, -16.792], [-2.815, 3.172, -16.755], [-13.977, 1.343, -16.219], [-10.754, 1.431, -15.946], [-7.582, 1.45, -15.84], [-4.377, 1.455, -15.82], [-1.174, 1.44, -15.889], [-12.44, 4.797, -15.348], [-15.482, 4.807, -15.314], [-6.024, 4.806, -15.054], [-9.268, 4.86, -15.085], [-2.67, 4.875, -14.906], [-13.956, 2.957, -14.499], [-10.893, 3.13, -14.205], [-0.966, 3.145, -14.146], [-7.77, 3.168, -14.004], [-4.276, 3.171, -13.977], [-4.487, 0.353, -13.616], [-7.641, 0.352, -13.622], [-11.006, 0.298, -13.695], [-0.802, 0.319, -13.665], [-13.928, 5.726, -13.583], [-2.576, 1.842, -12.696], [-9.399, 1.906, -12.589], [-12.553, 1.998, -12.666], [-15.328, 1.998, -12.624], [-6.037, 1.987, -12.488], [-15.703, 4.474, -12.174], [-12.195, 4.466, -12.178], [-4.771, 4.393, -11.876], [-7.311, 4.402, -11.88], [-14.035, 1.555, -10.219], [-2.074, 1.432, -10.191], [-9.956, 1.456, -10.137], [-6.017, 1.465, -10.01], [-0.012, 5.712, -10.021], [-12.003, 5.709, -10.012], [-4.051, 5.672, -9.854], [-7.985, 5.681, -9.835], [-2.004, 2.788, -8.086], [-10.038, 2.81, -8.057], [-14.056, 2.838, -8.078], [-6.017, 2.839, -8.006], [-0.007, 4.242, -8.053], [-12.042, 4.245, -8.044], [-3.996, 4.191, -7.952], [-8.039, 4.193, -7.944], [-12.044, 0.0, -6.022], [-14.051, 1.422, -6.022], [-8.029, 0.0, -6.022], [-10.037, 1.422, -6.022], [-4.015, 0.0, -6.022], [-6.022, 1.422, -6.022], [0.0, 0.0, -6.022], [-2.007, 1.422, -6.022], [-14.051, 2.833, -4.015], [-10.037, 2.833, -4.015], [-6.022, 2.833, -4.015], [-2.007, 2.833, -4.015], [-12.044, 4.245, -4.015], [-8.029, 4.245, -4.015], [-4.015, 4.245, -4.015], [0.0, 4.245, -4.015], [-12.044, 0.0, -2.007], [-14.051, 1.422, -2.007], [-8.029, 0.0, -2.007], [-10.037, 1.422, -2.007], [-4.015, 0.0, -2.007], [-6.022, 1.422, -2.007], [0.0, 0.0, -2.007], [-2.007, 1.422, -2.007], [-14.051, 2.833, 0.0], [-10.037, 2.833, 0.0], [-6.022, 2.833, 0.0], [-2.007, 2.833, 0.0], [-12.044, 4.245, 0.0], [-8.029, 4.245, 0.0], [-4.015, 4.245, 0.0], [0.0, 4.245, 0.0], [-12.044, 0.0, 2.007], [-14.051, 1.422, 2.007], [-8.029, 0.0, 2.007], [-10.037, 1.422, 2.007], [-4.015, 0.0, 2.007], [-6.022, 1.422, 2.007], [0.0, 0.0, 2.007], [-2.007, 1.422, 2.007], [-14.051, 2.833, 4.015], [-10.037, 2.833, 4.015], [-6.022, 2.833, 4.015], [-2.007, 2.833, 4.015], [-12.044, 4.245, 4.015], [-8.029, 4.245, 4.015], [-4.015, 4.245, 4.015], [0.0, 4.245, 4.015], [-12.044, 0.0, 6.022], [-14.051, 1.422, 6.022], [-8.029, 0.0, 6.022], [-10.037, 1.422, 6.022], [-4.015, 0.0, 6.022], [-6.022, 1.422, 6.022], [0.0, 0.0, 6.022], [-2.007, 1.422, 6.022], [-16.042, 4.106, 7.958], [-12.065, 4.158, 8.012], [-4.035, 4.254, 8.011], [-2.048, 2.855, 7.966], [-9.986, 2.911, 7.987], [-8.012, 4.368, 8.14], [-6.046, 2.903, 7.997], [-14.048, 2.697, 8.102], [-0.175, 5.526, 9.875], [-11.902, 5.629, 9.928], [-4.125, 5.727, 9.947], [-2.033, 1.408, 9.894], [-10.07, 1.578, 10.012], [-14.099, 1.133, 10.08], [-7.983, 5.908, 10.174], [-5.95, 1.685, 10.105], [-1.152, 4.798, 12.176], [-11.218, 4.905, 12.339], [-1.496, 1.765, 12.249], [-10.932, 1.875, 12.31], [-4.734, 2.002, 12.315], [-14.23, 1.908, 12.4], [-4.596, 4.873, 12.347], [-7.919, 5.222, 12.587], [-14.272, 4.801, 12.858], [-2.921, 3.444, 13.375], [-6.448, 3.456, 13.448], [-12.501, 3.309, 13.56], [-9.485, 3.47, 13.542], [-16.01, 3.262, 13.533], [-15.954, 0.494, 13.961], [-3.075, 0.595, 13.909], [-6.084, 0.541, 13.919], [-12.668, 0.524, 14.042], [-9.655, 0.526, 14.019], [-7.889, 2.123, 14.85], [-4.648, 2.316, 14.964], [-14.282, 2.271, 15.087], [-1.523, 2.237, 15.092], [-11.002, 2.265, 15.178], [-3.059, 4.532, 15.709], [-6.239, 4.496, 15.712], [-15.941, 4.486, 15.823], [-12.696, 4.501, 15.906], [-9.456, 4.497, 15.852], [-7.789, 0.53, 16.656], [-14.367, 0.526, 16.743], [-4.642, 0.549, 16.687], [-1.511, 0.514, 16.735], [-11.063, 0.508, 16.798], [-11.033, 3.358, 17.42], [-14.369, 3.37, 17.392], [-1.538, 3.362, 17.354], [-4.643, 3.381, 17.28], [-7.782, 3.362, 17.281], [-9.392, 1.627, 18.251], [-12.714, 1.628, 18.277], [-15.96, 1.64, 18.299], [-3.093, 1.653, 18.313], [-6.233, 1.652, 18.264], [-11.051, 5.098, 19.163], [-14.364, 5.096, 19.126], [-1.517, 5.106, 19.072], [-4.642, 5.1, 19.025], [-7.784, 5.086, 19.006], [-9.325, 3.366, 19.978], [-12.728, 3.366, 19.993], [-16.044, 3.372, 20.026], [-3.101, 3.378, 20.061], [-6.194, 3.375, 20.02], [-9.327, 0.537, 20.567], [-12.736, 0.531, 20.613], [-16.021, 0.543, 20.621], [-3.104, 0.544, 20.64], [-6.207, 0.543, 20.594], [-11.033, 2.252, 21.415], [-14.356, 2.267, 21.486], [-1.511, 2.265, 21.648], [-4.662, 2.263, 21.638], [-7.799, 2.263, 21.583], [-9.363, 4.459, 22.282], [-12.698, 4.464, 22.338], [-16.024, 4.467, 22.35], [-3.075, 4.498, 22.412], [-6.23, 4.494, 22.358], [-10.937, 0.515, 23.172], [-14.445, 0.519, 23.228], [-1.519, 0.559, 23.374], [-4.673, 0.543, 23.36], [-7.805, 0.538, 23.304]]}, "structure_relaxed_in_r2scan": {"lattice_angstrom": [[0.0, 5.667, 0.0], [-16.059, 0.0, 0.0], [1.313, 0.228, 40.771]], "species": ["Rh", "Rh", "Rh", "Rh", "Rh", "Ge", "Ge", "Ge", "Ge", "Ge", "Ge", "Ge", "Ge", "Ge", "Ge", "Rh", "Rh", "Rh", "Rh", "Rh", "Rh", "Rh", "Rh", "Rh", "Rh", "Al", "Al", "Al", "Al", "Al", "As", "As", "As", "As", "As", "As", "As", "As", "Ga", "Ga", "Ga", "Ga", "Al", "Al", "Al", "Al", "As", "As", "As", "As", "Ga", "As", "Ga", "As", "Ga", "As", "Ga", "As", "Al", "Al", "Al", "Al", "As", "As", "As", "As", "Ga", "As", "Ga", "As", "Ga", "As", "Ga", "As", "Al", "Al", "Al", "Al", "As", "As", "As", "As", "Ga", "As", "Ga", "As", "Ga", "As", "Ga", "As", "Al", "Al", "Al", "Al", "As", "As", "As", "As", "Ga", "As", "Ga", "As", "Ga", "As", "Ga", "As", "As", "As", "As", "Al", "Al", "As", "Al", "Al", "Ga", "Ga", "Ga", "As", "As", "As", "Ga", "As", "As", "As", "Al", "Al", "Al", "Al", "As", "As", "Al", "Rh", "Rh", "Rh", "Rh", "Rh", "Rh", "Rh", "Rh", "Rh", "Rh", "Ge", "Ge", "Ge", "Ge", "Ge", "Ge", "Ge", "Ge", "Ge", "Ge", "Rh", "Rh", "Rh", "Rh", "Rh", "Rh", "Rh", "Rh", "Rh", "Rh", "Ge", "Ge", "Ge", "Ge", "Ge", "Ge", "Ge", "Ge", "Ge", "Ge", "Rh", "Rh", "Rh", "Rh", "Rh", "Rh", "Rh", "Rh", "Rh", "Rh", "Ge", "Ge", "Ge", "Ge", "Ge", "Ge", "Ge", "Ge", "Ge", "Ge", "Rh", "Rh", "Rh", "Rh", "Rh"], "cartesian_positions_angstrom": [[-12.317, 3.076, -17.021], [-15.68, 3.079, -17.0], [-9.151, 3.128, -16.799], [-5.981, 3.155, -16.705], [-2.784, 3.134, -16.785], [-13.995, 1.337, -16.231], [-10.782, 1.41, -15.92], [-7.589, 1.424, -15.799], [-4.36, 1.43, -15.802], [-1.16, 1.413, -15.9], [-12.489, 4.819, -15.375], [-15.507, 4.824, -15.357], [-5.988, 4.838, -14.938], [-9.321, 4.851, -15.079], [-2.623, 4.85, -15.044], [-13.993, 2.963, -14.469], [-11.013, 3.142, -14.183], [-0.921, 3.147, -14.16], [-7.835, 3.16, -13.955], [-4.141, 3.157, -13.949], [-4.201, 0.319, -13.59], [-7.784, 0.32, -13.588], [-11.086, 0.268, -13.672], [-0.844, 0.276, -13.654], [-13.985, 5.699, -13.577], [-2.472, 1.901, -12.607], [-9.488, 1.896, -12.593], [-12.608, 1.945, -12.649], [-15.367, 1.946, -12.625], [-5.994, 1.872, -12.663], [-15.703, 4.452, -12.152], [-12.287, 4.458, -12.159], [-4.751, 4.37, -11.891], [-7.255, 4.369, -11.888], [-14.041, 1.526, -10.22], [-2.062, 1.438, -10.13], [-9.96, 1.437, -10.125], [-6.008, 1.517, -10.085], [-0.016, 5.686, -10.01], [-12.01, 5.686, -9.999], [-4.068, 5.704, -9.882], [-7.948, 5.703, -9.879], [-2.011, 2.81, -8.065], [-10.022, 2.812, -8.062], [-14.05, 2.827, -8.087], [-6.015, 2.832, -8.03], [-0.003, 4.24, -8.029], [-12.034, 4.236, -8.025], [-4.007, 4.217, -7.968], [-8.024, 4.216, -7.967], [-12.044, 0.0, -6.022], [-14.051, 1.422, -6.022], [-8.029, 0.0, -6.022], [-10.037, 1.422, -6.022], [-4.015, 0.0, -6.022], [-6.022, 1.422, -6.022], [0.0, 0.0, -6.022], [-2.007, 1.422, -6.022], [-14.051, 2.833, -4.015], [-10.037, 2.833, -4.015], [-6.022, 2.833, -4.015], [-2.007, 2.833, -4.015], [-12.044, 4.245, -4.015], [-8.029, 4.245, -4.015], [-4.015, 4.245, -4.015], [0.0, 4.245, -4.015], [-12.044, 0.0, -2.007], [-14.051, 1.422, -2.007], [-8.029, 0.0, -2.007], [-10.037, 1.422, -2.007], [-4.015, 0.0, -2.007], [-6.022, 1.422, -2.007], [0.0, 0.0, -2.007], [-2.007, 1.422, -2.007], [-14.051, 2.833, 0.0], [-10.037, 2.833, 0.0], [-6.022, 2.833, 0.0], [-2.007, 2.833, 0.0], [-12.044, 4.245, 0.0], [-8.029, 4.245, 0.0], [-4.015, 4.245, 0.0], [0.0, 4.245, 0.0], [-12.044, 0.0, 2.007], [-14.051, 1.422, 2.007], [-8.029, 0.0, 2.007], [-10.037, 1.422, 2.007], [-4.015, 0.0, 2.007], [-6.022, 1.422, 2.007], [0.0, 0.0, 2.007], [-2.007, 1.422, 2.007], [-14.051, 2.833, 4.015], [-10.037, 2.833, 4.015], [-6.022, 2.833, 4.015], [-2.007, 2.833, 4.015], [-12.044, 4.245, 4.015], [-8.029, 4.245, 4.015], [-4.015, 4.245, 4.015], [0.0, 4.245, 4.015], [-12.044, 0.0, 6.022], [-14.051, 1.422, 6.022], [-8.029, 0.0, 6.022], [-10.037, 1.422, 6.022], [-4.015, 0.0, 6.022], [-6.022, 1.422, 6.022], [0.0, 0.0, 6.022], [-2.007, 1.422, 6.022], [-16.046, 4.116, 7.932], [-12.065, 4.17, 7.988], [-4.029, 4.268, 8.013], [-2.054, 2.852, 7.994], [-9.988, 2.916, 7.995], [-8.005, 4.368, 8.12], [-6.03, 2.902, 8.001], [-14.048, 2.72, 8.095], [-0.133, 5.56, 9.826], [-11.938, 5.655, 9.885], [-4.151, 5.709, 9.976], [-2.047, 1.387, 9.911], [-10.078, 1.56, 9.993], [-14.099, 1.199, 10.08], [-7.972, 5.922, 10.118], [-5.944, 1.689, 10.092], [-0.974, 4.672, 12.021], [-11.305, 4.85, 12.221], [-1.543, 1.719, 12.28], [-10.861, 1.836, 12.333], [-4.762, 2.081, 12.35], [-14.213, 1.88, 12.462], [-4.58, 4.893, 12.346], [-7.956, 5.21, 12.476], [-14.261, 4.791, 12.998], [-2.86, 3.511, 13.371], [-6.523, 3.518, 13.407], [-12.445, 3.292, 13.57], [-9.487, 3.532, 13.513], [-16.018, 3.21, 13.559], [-16.092, 0.428, 13.923], [-3.116, 0.663, 13.964], [-6.162, 0.61, 13.91], [-12.544, 0.501, 14.038], [-9.529, 0.602, 14.059], [-7.879, 2.196, 14.902], [-4.68, 2.353, 14.97], [-14.257, 2.258, 15.083], [-1.546, 2.228, 15.114], [-10.964, 2.271, 15.192], [-3.088, 4.53, 15.751], [-6.228, 4.506, 15.7], [-15.96, 4.439, 15.852], [-12.663, 4.454, 15.966], [-9.432, 4.518, 15.862], [-7.755, 0.526, 16.698], [-14.35, 0.49, 16.718], [-4.69, 0.563, 16.711], [-1.508, 0.495, 16.752], [-11.036, 0.503, 16.807], [-10.948, 3.338, 17.431], [-14.373, 3.335, 17.398], [-1.569, 3.339, 17.362], [-4.683, 3.38, 17.301], [-7.768, 3.35, 17.276], [-9.373, 1.585, 18.29], [-12.697, 1.6, 18.258], [-15.955, 1.596, 18.285], [-3.112, 1.618, 18.322], [-6.229, 1.645, 18.325], [-11.025, 5.098, 19.157], [-14.356, 5.084, 19.121], [-1.535, 5.102, 19.083], [-4.656, 5.107, 19.047], [-7.774, 5.082, 19.035], [-9.316, 3.351, 20.0], [-12.697, 3.348, 19.982], [-16.042, 3.351, 20.005], [-3.13, 3.36, 20.076], [-6.178, 3.369, 20.071], [-9.329, 0.522, 20.598], [-12.713, 0.519, 20.594], [-16.011, 0.524, 20.604], [-3.115, 0.524, 20.673], [-6.209, 0.529, 20.649], [-11.026, 2.246, 21.422], [-14.347, 2.258, 21.454], [-1.514, 2.251, 21.618], [-4.659, 2.257, 21.692], [-7.794, 2.259, 21.617], [-9.367, 4.421, 22.296], [-12.692, 4.445, 22.316], [-16.003, 4.426, 22.31], [-3.092, 4.465, 22.449], [-6.222, 4.471, 22.432], [-10.928, 0.491, 23.179], [-14.445, 0.495, 23.202], [-1.497, 0.526, 23.368], [-4.662, 0.549, 23.428], [-7.816, 0.522, 23.354]]}}, {"contact_face": "(100)", "contact_strains_percent": [6.8, -0.2], "area_angstrom2": 113.8, "formula": "Al37As65Ga30Ge50Rh62", "electron_barrier_eV": 0.9, "hole_barrier_eV": 0.84, "interface_energy_J_per_m2": 0.97, "rough_electron_barriers_at_the_semiconductors_upper_and_lower_faces_from_the_field_in_its_middle_eV": [0.76, 1.05], "k_mesh": [4, 2, 1], "largest_force_eV_per_angstrom": 0.09, "relaxation_settled": true, "thickest_mixed_layer_angstrom": 1.6, "contact_atoms": 112, "contact_atoms_over_3.6_angstrom_from_the_semiconductors": 71, "structure_from_the_learned_potential": {"lattice_angstrom": [[-8.029, 5.667, 0.0], [-4.015, -11.333, 0.0], [-4.656, -1.204, 41.322]], "species": ["Rh", "Rh", "Rh", "Rh", "Rh", "Rh", "Rh", "Rh", "Rh", "Rh", "Ge", "Ge", "Ge", "Ge", "Ge", "Ge", "Ge", "Ge", "Ge", "Ge", "Rh", "Rh", "Rh", "Rh", "Rh", "Rh", "Rh", "Rh", "Rh", "Rh", "Al", "Al", "Al", "Al", "Al", "Al", "As", "As", "As", "As", "As", "Rh", "As", "As", "As", "Ga", "As", "Ga", "As", "Ga", "Ga", "Ga", "Al", "Al", "Al", "Al", "Al", "As", "As", "As", "As", "As", "Ga", "As", "Ga", "As", "Ga", "As", "Ga", "As", "Ga", "As", "Al", "Al", "Al", "Al", "Al", "As", "As", "As", "As", "As", "Ga", "As", "Ga", "As", "Ga", "As", "Ga", "As", "Ga", "As", "Al", "Al", "Al", "Al", "Al", "As", "As", "As", "As", "As", "Ga", "As", "Ga", "As", "Ga", "As", "Ga", "As", "Ga", "As", "Al", "Al", "Al", "Al", "Al", "As", "As", "As", "As", "As", "Ga", "As", "Ga", "As", "Ga", "As", "Ga", "As", "Ga", "As", "As", "As", "As", "As", "As", "Al", "Al", "Al", "Al", "Al", "Ga", "Ga", "Ga", "Ga", "As", "Ga", "As", "As", "As", "As", "Al", "As", "As", "Rh", "As", "As", "As", "Al", "Al", "Al", "Al", "Rh", "Rh", "Rh", "Rh", "Rh", "Al", "Rh", "Rh", "Rh", "Rh", "Rh", "Ge", "Ge", "Ge", "Ge", "Ge", "Ge", "Ge", "Ge", "Ge", "Ge", "Rh", "Rh", "Rh", "Rh", "Rh", "Rh", "Rh", "Rh", "Rh", "Rh", "Ge", "Ge", "Ge", "Ge", "Ge", "Ge", "Ge", "Ge", "Ge", "Ge", "Rh", "Rh", "Rh", "Rh", "Rh", "Rh", "Rh", "Rh", "Rh", "Rh", "Ge", "Ge", "Ge", "Ge", "Ge", "Ge", "Ge", "Ge", "Ge", "Ge", "Rh", "Rh", "Rh", "Rh", "Rh", "Rh", "Rh", "Rh", "Rh", "Rh", "Ge", "Ge", "Ge", "Ge", "Ge", "Ge", "Ge", "Ge", "Ge", "Ge"], "cartesian_positions_angstrom": [[-0.412, -0.373, -16.614], [-5.149, -8.316, -16.578], [-7.656, 1.878, -16.55], [-3.503, 0.955, -16.559], [-2.797, -2.559, -16.518], [-9.01, -3.603, -16.54], [-9.883, -0.146, -16.504], [-8.249, -7.165, -16.493], [-6.921, -1.336, -16.44], [-6.036, -5.016, -16.423], [-10.092, -5.649, -15.778], [-4.568, -1.066, -15.585], [-10.803, -2.22, -15.573], [-5.375, 2.218, -15.495], [-3.671, -4.503, -15.267], [-1.599, 1.134, -14.95], [-7.094, -3.275, -14.909], [-1.057, -2.078, -14.892], [-6.479, -7.176, -14.843], [-8.139, 0.17, -14.66], [-8.447, -5.074, -14.117], [-7.594, 5.524, -13.889], [-7.299, 2.389, -13.845], [-3.91, 0.604, -13.796], [-4.384, -8.357, -13.791], [-2.384, -6.123, -13.715], [-3.313, -2.316, -13.71], [-5.38, -5.377, -13.636], [-6.269, -1.262, -13.613], [-4.586, 3.455, -13.472], [-10.086, -3.679, -12.838], [-1.604, -3.912, -12.763], [-1.826, -0.458, -12.777], [-6.61, -8.992, -12.458], [-5.628, -3.318, -12.416], [-5.671, 1.459, -12.297], [-8.48, -1.489, -12.333], [-7.395, -6.153, -12.245], [-6.673, 4.041, -12.209], [-4.039, -6.675, -12.106], [-4.376, -1.026, -11.976], [-4.479, -10.147, -11.658], [-10.072, -4.133, -10.213], [-1.952, -4.212, -10.198], [-2.239, 1.637, -10.071], [-8.181, -0.207, -10.129], [-5.931, -4.016, -10.02], [-7.651, 5.272, -10.107], [-6.149, 1.231, -9.938], [-7.969, -5.405, -9.972], [-3.998, -5.542, -9.892], [-4.048, 0.047, -9.727], [-1.953, -2.922, -8.098], [-10.069, -2.881, -8.074], [-6.006, 2.811, -8.053], [-6.05, -8.441, -8.011], [-6.029, -2.759, -7.966], [-8.05, -7.026, -8.087], [-4.015, -7.092, -8.015], [-8.083, -1.462, -8.014], [-8.01, 4.176, -8.007], [-3.948, -1.51, -7.914], [-8.029, -5.667, -6.022], [-6.022, 1.422, -6.022], [-8.029, 0.0, -6.022], [-10.037, -4.245, -6.022], [-4.015, -5.667, -6.022], [-6.022, -9.911, -6.022], [-4.015, 0.0, -6.022], [-6.022, -4.245, -6.022], [0.0, 0.0, -6.022], [-2.007, -4.245, -6.022], [-6.022, 2.833, -4.015], [-10.037, -2.833, -4.015], [-6.022, -8.5, -4.015], [-6.022, -2.833, -4.015], [-2.007, -2.833, -4.015], [-8.029, -7.089, -4.015], [-8.029, -1.422, -4.015], [-4.015, -7.089, -4.015], [-4.015, -1.422, -4.015], [-8.029, 4.245, -4.015], [-8.029, -5.667, -2.007], [-6.022, 1.422, -2.007], [-8.029, 0.0, -2.007], [-10.037, -4.245, -2.007], [-4.015, -5.667, -2.007], [-6.022, -9.911, -2.007], [-4.015, 0.0, -2.007], [-6.022, -4.245, -2.007], [0.0, 0.0, -2.007], [-2.007, -4.245, -2.007], [-6.022, 2.833, 0.0], [-10.037, -2.833, 0.0], [-6.022, -8.5, 0.0], [-6.022, -2.833, 0.0], [-2.007, -2.833, 0.0], [-8.029, -7.089, 0.0], [-8.029, -1.422, 0.0], [-4.015, -7.089, 0.0], [-4.015, -1.422, 0.0], [-8.029, 4.245, 0.0], [-8.029, -5.667, 2.007], [-6.022, 1.422, 2.007], [-8.029, 0.0, 2.007], [-10.037, -4.245, 2.007], [-4.015, -5.667, 2.007], [-6.022, -9.911, 2.007], [-4.015, 0.0, 2.007], [-6.022, -4.245, 2.007], [0.0, 0.0, 2.007], [-2.007, -4.245, 2.007], [-6.022, 2.833, 4.015], [-10.037, -2.833, 4.015], [-6.022, -8.5, 4.015], [-6.022, -2.833, 4.015], [-2.007, -2.833, 4.015], [-8.029, -7.089, 4.015], [-8.029, -1.422, 4.015], [-4.015, -7.089, 4.015], [-4.015, -1.422, 4.015], [-8.029, 4.245, 4.015], [-8.029, -5.667, 6.022], [-6.022, 1.422, 6.022], [-8.029, 0.0, 6.022], [-10.037, -4.245, 6.022], [-4.015, -5.667, 6.022], [-6.022, -9.911, 6.022], [-4.015, 0.0, 6.022], [-6.022, -4.245, 6.022], [0.0, 0.0, 6.022], [-2.007, -4.245, 6.022], [-3.973, -7.155, 7.92], [-8.06, 4.208, 7.992], [-8.091, -7.107, 8.009], [-7.999, -1.475, 8.002], [-4.037, -1.401, 8.091], [-6.042, -8.421, 7.948], [-6.054, 2.817, 8.043], [-6.007, -2.884, 8.054], [-10.017, -2.887, 8.087], [-2.041, -2.856, 8.095], [-4.08, -5.744, 9.844], [-8.025, 5.754, 9.857], [-8.195, -5.686, 9.99], [-3.946, 0.207, 9.976], [-1.943, 1.605, 9.968], [-7.336, -0.458, 10.076], [-6.102, -4.392, 10.0], [-2.135, -4.237, 10.172], [-10.07, -4.143, 10.181], [-6.0, 1.707, 10.29], [-8.216, 1.372, 11.793], [-4.392, -6.786, 12.05], [-8.101, 4.608, 12.052], [-4.295, 2.137, 12.123], [-8.583, -6.873, 12.18], [-6.823, -1.604, 12.216], [-3.471, -0.584, 12.247], [-5.697, -9.119, 12.362], [-6.04, -4.418, 12.46], [-2.854, -3.434, 12.488], [-9.878, -3.928, 12.775], [-4.791, -2.316, 13.444], [-6.47, -7.001, 13.514], [-1.408, 0.142, 13.601], [-10.488, -6.21, 13.678], [-8.584, 2.862, 13.679], [-6.148, 1.956, 13.71], [-3.72, -8.246, 13.804], [-7.846, -0.078, 13.799], [-4.132, -5.184, 13.802], [-7.626, -3.152, 13.819], [-4.356, 0.332, 14.307], [-8.285, -5.479, 14.67], [-9.523, -1.998, 14.723], [-1.904, -4.672, 14.799], [-2.643, -1.569, 14.839], [-3.294, 2.381, 14.861], [-3.899, -10.282, 15.332], [-5.61, -3.544, 15.425], [-4.812, -6.798, 15.594], [-7.098, 3.472, 15.643], [-6.308, -0.1, 15.698], [-7.158, -7.055, 16.406], [-5.272, 2.003, 16.448], [-2.259, 0.607, 16.396], [-4.459, -1.604, 16.458], [-10.095, -5.848, 16.486], [-1.361, -2.81, 16.509], [-8.681, -0.456, 16.518], [-11.044, -2.627, 16.546], [-3.745, -4.772, 16.544], [-7.862, -3.843, 16.532], [-7.625, 1.529, 17.645], [-0.434, -0.69, 17.575], [-6.887, -1.886, 17.638], [-5.364, -8.672, 17.564], [-6.095, -5.174, 17.665], [-2.487, -6.378, 18.19], [-3.207, -2.982, 18.226], [-9.702, -4.061, 18.214], [-4.046, 0.39, 18.138], [-8.892, -7.466, 18.16], [-8.131, -0.359, 19.271], [-8.922, 3.085, 19.269], [-7.382, -3.699, 19.317], [-1.706, 0.786, 19.225], [-6.545, -7.126, 19.223], [-4.267, -4.964, 19.287], [-5.042, -1.598, 19.236], [-3.509, -8.374, 19.292], [-5.818, 1.829, 19.246], [-10.691, -6.086, 19.273], [-1.907, -4.603, 20.334], [-2.696, -1.202, 20.357], [-9.198, -2.328, 20.386], [-3.492, 2.195, 20.329], [-8.358, -5.735, 20.358], [-4.748, -6.871, 20.936], [-5.564, -3.46, 20.961], [-3.917, -10.272, 20.952], [-6.302, -0.059, 20.923], [-7.111, 3.339, 20.928], [-8.681, -0.421, 22.012], [-1.433, -2.732, 22.039], [-7.934, -3.849, 22.062], [-2.214, 0.699, 22.002], [-7.076, -7.226, 22.011], [-3.745, -4.859, 22.001], [-4.518, -1.471, 21.99], [-10.977, -2.599, 22.082], [-5.307, 1.97, 22.002], [-10.145, -6.017, 22.071], [-7.624, 1.564, 23.067], [-0.425, -0.749, 23.139], [-6.916, -1.844, 23.089], [-5.291, -8.594, 23.133], [-6.101, -5.212, 23.098], [-2.476, -6.325, 23.649], [-3.275, -3.03, 23.651], [-9.802, -4.148, 23.758], [-4.021, 0.439, 23.634], [-8.824, -7.467, 23.739]]}, "structure_relaxed_in_r2scan": {"lattice_angstrom": [[-8.029, 5.667, 0.0], [-4.015, -11.333, 0.0], [-4.56, -1.214, 41.295]], "species": ["Rh", "Rh", "Rh", "Rh", "Rh", "Rh", "Rh", "Rh", "Rh", "Rh", "Ge", "Ge", "Ge", "Ge", "Ge", "Ge", "Ge", "Ge", "Ge", "Ge", "Rh", "Rh", "Rh", "Rh", "Rh", "Rh", "Rh", "Rh", "Rh", "Rh", "Al", "Al", "Al", "Al", "Al", "Al", "As", "As", "As", "As", "As", "Rh", "As", "As", "As", "Ga", "As", "Ga", "As", "Ga", "Ga", "Ga", "Al", "Al", "Al", "Al", "Al", "As", "As", "As", "As", "As", "Ga", "As", "Ga", "As", "Ga", "As", "Ga", "As", "Ga", "As", "Al", "Al", "Al", "Al", "Al", "As", "As", "As", "As", "As", "Ga", "As", "Ga", "As", "Ga", "As", "Ga", "As", "Ga", "As", "Al", "Al", "Al", "Al", "Al", "As", "As", "As", "As", "As", "Ga", "As", "Ga", "As", "Ga", "As", "Ga", "As", "Ga", "As", "Al", "Al", "Al", "Al", "Al", "As", "As", "As", "As", "As", "Ga", "As", "Ga", "As", "Ga", "As", "Ga", "As", "Ga", "As", "As", "As", "As", "As", "As", "Al", "Al", "Al", "Al", "Al", "Ga", "Ga", "Ga", "Ga", "As", "Ga", "As", "As", "As", "As", "Al", "As", "As", "Rh", "As", "As", "As", "Al", "Al", "Al", "Al", "Rh", "Rh", "Rh", "Rh", "Rh", "Al", "Rh", "Rh", "Rh", "Rh", "Rh", "Ge", "Ge", "Ge", "Ge", "Ge", "Ge", "Ge", "Ge", "Ge", "Ge", "Rh", "Rh", "Rh", "Rh", "Rh", "Rh", "Rh", "Rh", "Rh", "Rh", "Ge", "Ge", "Ge", "Ge", "Ge", "Ge", "Ge", "Ge", "Ge", "Ge", "Rh", "Rh", "Rh", "Rh", "Rh", "Rh", "Rh", "Rh", "Rh", "Rh", "Ge", "Ge", "Ge", "Ge", "Ge", "Ge", "Ge", "Ge", "Ge", "Ge", "Rh", "Rh", "Rh", "Rh", "Rh", "Rh", "Rh", "Rh", "Rh", "Rh", "Ge", "Ge", "Ge", "Ge", "Ge", "Ge", "Ge", "Ge", "Ge", "Ge"], "cartesian_positions_angstrom": [[-0.482, -0.346, -16.602], [-5.239, -8.328, -16.591], [-7.714, 1.85, -16.52], [-3.528, 0.929, -16.543], [-2.831, -2.553, -16.483], [-9.111, -3.524, -16.49], [-9.956, -0.182, -16.501], [-8.329, -7.168, -16.499], [-6.984, -1.305, -16.432], [-6.14, -4.987, -16.393], [-10.157, -5.629, -15.784], [-4.616, -1.074, -15.597], [-10.96, -2.185, -15.562], [-5.42, 2.215, -15.493], [-3.703, -4.496, -15.258], [-1.618, 1.14, -14.923], [-7.148, -3.201, -14.882], [-1.013, -2.157, -14.912], [-6.549, -7.117, -14.888], [-8.259, 0.113, -14.67], [-8.413, -5.092, -14.211], [-7.633, 5.367, -13.87], [-7.312, 2.225, -13.784], [-3.95, 0.596, -13.78], [-4.552, -8.274, -13.776], [-2.487, -6.092, -13.691], [-3.324, -2.312, -13.701], [-5.432, -5.364, -13.589], [-6.331, -1.206, -13.594], [-4.664, 3.47, -13.483], [-10.124, -3.803, -12.861], [-1.626, -3.907, -12.74], [-1.84, -0.468, -12.777], [-6.672, -9.001, -12.496], [-5.61, -3.268, -12.417], [-5.598, 1.523, -12.198], [-8.579, -1.495, -12.356], [-7.461, -6.132, -12.274], [-6.77, 3.927, -12.121], [-4.1, -6.668, -12.048], [-4.391, -1.02, -11.956], [-4.491, -10.127, -11.695], [-10.053, -4.142, -10.206], [-1.965, -4.207, -10.181], [-2.264, 1.622, -10.108], [-8.205, -0.217, -10.142], [-5.93, -4.005, -10.023], [-7.66, 5.291, -10.122], [-6.156, 1.193, -9.877], [-7.95, -5.408, -9.97], [-4.005, -5.526, -9.869], [-4.046, 0.015, -9.717], [-1.946, -2.921, -8.093], [-10.073, -2.885, -8.076], [-6.007, 2.819, -8.052], [-6.034, -8.459, -8.033], [-6.04, -2.756, -7.967], [-8.036, -7.031, -8.092], [-4.013, -7.086, -8.002], [-8.095, -1.458, -8.011], [-8.017, 4.196, -8.004], [-3.945, -1.522, -7.897], [-8.029, -5.667, -6.022], [-6.022, 1.422, -6.022], [-8.029, 0.0, -6.022], [-10.037, -4.245, -6.022], [-4.015, -5.667, -6.022], [-6.022, -9.911, -6.022], [-4.015, 0.0, -6.022], [-6.022, -4.245, -6.022], [0.0, 0.0, -6.022], [-2.007, -4.245, -6.022], [-6.022, 2.833, -4.015], [-10.037, -2.833, -4.015], [-6.022, -8.5, -4.015], [-6.022, -2.833, -4.015], [-2.007, -2.833, -4.015], [-8.029, -7.089, -4.015], [-8.029, -1.422, -4.015], [-4.015, -7.089, -4.015], [-4.015, -1.422, -4.015], [-8.029, 4.245, -4.015], [-8.029, -5.667, -2.007], [-6.022, 1.422, -2.007], [-8.029, 0.0, -2.007], [-10.037, -4.245, -2.007], [-4.015, -5.667, -2.007], [-6.022, -9.911, -2.007], [-4.015, 0.0, -2.007], [-6.022, -4.245, -2.007], [0.0, 0.0, -2.007], [-2.007, -4.245, -2.007], [-6.022, 2.833, 0.0], [-10.037, -2.833, 0.0], [-6.022, -8.5, 0.0], [-6.022, -2.833, 0.0], [-2.007, -2.833, 0.0], [-8.029, -7.089, 0.0], [-8.029, -1.422, 0.0], [-4.015, -7.089, 0.0], [-4.015, -1.422, 0.0], [-8.029, 4.245, 0.0], [-8.029, -5.667, 2.007], [-6.022, 1.422, 2.007], [-8.029, 0.0, 2.007], [-10.037, -4.245, 2.007], [-4.015, -5.667, 2.007], [-6.022, -9.911, 2.007], [-4.015, 0.0, 2.007], [-6.022, -4.245, 2.007], [0.0, 0.0, 2.007], [-2.007, -4.245, 2.007], [-6.022, 2.833, 4.015], [-10.037, -2.833, 4.015], [-6.022, -8.5, 4.015], [-6.022, -2.833, 4.015], [-2.007, -2.833, 4.015], [-8.029, -7.089, 4.015], [-8.029, -1.422, 4.015], [-4.015, -7.089, 4.015], [-4.015, -1.422, 4.015], [-8.029, 4.245, 4.015], [-8.029, -5.667, 6.022], [-6.022, 1.422, 6.022], [-8.029, 0.0, 6.022], [-10.037, -4.245, 6.022], [-4.015, -5.667, 6.022], [-6.022, -9.911, 6.022], [-4.015, 0.0, 6.022], [-6.022, -4.245, 6.022], [0.0, 0.0, 6.022], [-2.007, -4.245, 6.022], [-3.968, -7.165, 7.906], [-8.059, 4.215, 7.986], [-8.089, -7.105, 8.008], [-8.006, -1.474, 7.982], [-4.039, -1.4, 8.075], [-6.045, -8.431, 7.968], [-6.054, 2.819, 8.051], [-6.007, -2.885, 8.056], [-10.013, -2.894, 8.084], [-2.042, -2.85, 8.102], [-4.057, -5.755, 9.83], [-8.022, 5.754, 9.855], [-8.187, -5.703, 10.011], [-3.938, 0.191, 9.971], [-1.937, 1.596, 9.986], [-7.371, -0.495, 10.088], [-6.09, -4.419, 9.96], [-2.177, -4.19, 10.195], [-10.066, -4.151, 10.168], [-5.995, 1.685, 10.284], [-8.204, 1.378, 11.77], [-4.37, -6.778, 12.038], [-8.1, 4.559, 12.019], [-4.346, 2.12, 12.132], [-8.573, -6.866, 12.215], [-6.826, -1.617, 12.151], [-3.479, -0.572, 12.253], [-5.712, -9.114, 12.414], [-5.956, -4.406, 12.41], [-2.88, -3.417, 12.518], [-9.864, -3.88, 12.753], [-4.817, -2.309, 13.477], [-6.441, -6.976, 13.503], [-1.388, 0.111, 13.577], [-10.509, -6.165, 13.631], [-8.621, 2.826, 13.669], [-6.182, 1.81, 13.719], [-3.679, -8.189, 13.814], [-7.928, -0.159, 13.753], [-4.124, -5.188, 13.82], [-7.599, -3.19, 13.754], [-4.21, 0.357, 14.358], [-8.303, -5.492, 14.656], [-9.45, -2.13, 14.827], [-1.896, -4.677, 14.833], [-2.629, -1.594, 14.844], [-3.275, 2.434, 14.912], [-3.865, -10.277, 15.31], [-5.582, -3.533, 15.45], [-4.792, -6.81, 15.638], [-7.114, 3.472, 15.599], [-6.28, -0.12, 15.64], [-7.155, -7.015, 16.398], [-5.282, 2.029, 16.388], [-2.222, 0.586, 16.397], [-4.439, -1.582, 16.462], [-10.076, -5.88, 16.458], [-1.364, -2.822, 16.511], [-8.676, -0.445, 16.503], [-11.05, -2.644, 16.554], [-3.709, -4.793, 16.547], [-7.864, -3.817, 16.495], [-7.619, 1.526, 17.633], [-0.389, -0.698, 17.559], [-6.862, -1.88, 17.626], [-5.371, -8.679, 17.58], [-6.068, -5.156, 17.65], [-2.46, -6.385, 18.24], [-3.188, -2.974, 18.239], [-9.657, -4.087, 18.216], [-4.0, 0.383, 18.165], [-8.87, -7.454, 18.16], [-8.099, -0.37, 19.251], [-8.897, 3.086, 19.257], [-7.34, -3.72, 19.304], [-1.661, 0.749, 19.228], [-6.534, -7.103, 19.206], [-4.251, -4.949, 19.282], [-5.021, -1.609, 19.238], [-3.477, -8.406, 19.277], [-5.784, 1.83, 19.19], [-10.672, -6.085, 19.269], [-1.876, -4.601, 20.316], [-2.674, -1.21, 20.352], [-9.153, -2.346, 20.364], [-3.453, 2.193, 20.28], [-8.346, -5.741, 20.349], [-4.725, -6.888, 20.908], [-5.518, -3.486, 20.973], [-3.879, -10.282, 20.967], [-6.269, -0.059, 20.914], [-7.096, 3.336, 20.921], [-8.638, -0.428, 21.988], [-1.415, -2.719, 22.027], [-7.899, -3.854, 22.068], [-2.197, 0.724, 22.008], [-7.054, -7.235, 21.99], [-3.692, -4.912, 22.002], [-4.494, -1.478, 21.983], [-10.948, -2.583, 22.064], [-5.285, 1.978, 21.959], [-10.107, -6.036, 22.079], [-7.612, 1.563, 23.025], [-0.416, -0.727, 23.123], [-6.874, -1.84, 23.047], [-5.245, -8.577, 23.095], [-6.055, -5.23, 23.072], [-2.398, -6.327, 23.646], [-3.264, -3.044, 23.644], [-9.776, -4.137, 23.748], [-4.017, 0.445, 23.606], [-8.805, -7.467, 23.729]]}}], "notes_on_the_results": {"notes": ["in 1 of its 4 cells the two crystals have mixed, so the interface isn't abrupt: the barrier there is that of the mixed layer found, and not of the contact's own crystal and face, and the interface energy includes the heat of that reaction, as far as this thin cell and short search let it go", "the search could add or remove atoms at the chemical potentials given, as if from a reservoir, and the interface energy includes what that gained; had the two crystals been their only source, with pure elements left over or the alloy's proportions shifted, the same cells would give 1.38 J/m², or less if those elements reacted in turn", "the learned potential has this contact's own cell up to 4% from r²SCAN's, so its choice of cells, and the strain energy that the interface energy rests on, are less sure"]}, "run_times": ["structure search with the learned potential PET-MAD, 5 runs (145 to 244 atoms): 759 to 1,685 s each on 16 vCPUs (AMD EPYC, Intel Xeon).", "r²SCAN relaxation in our DFT code, 4 runs (196 to 244 atoms): 334 to 1,126 s each on 60 vCPUs (AMD EPYC, Intel Xeon).", "r²SCAN single point in our DFT code (238 atoms): 1,165 s on 60 vCPUs (Intel Xeon).", "r²SCAN single point in our DFT code, 3 runs (196 to 244 atoms): 178 to 371 s each on 60 vCPUs (AMD EPYC)."]}